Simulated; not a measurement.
{"formula": "CuAs2O4", "space_group": "P4_2/mbc", "property": "the optical frequencies, with the atoms that move in each", "method": {"name": "lattice dynamics at Γ, starting from the crystal as relaxed in vdW-DF2", "program": "VASP 6.6.1", "run_in": "vdW-DF2", "as_run": ["VASP calculated the vibrations at Γ from displacements in vdW-DF2, for the relaxed crystal, in its magnetic order."], "in_general": "The harmonic frequencies at the zone centre of the primitive cell are calculated in the ground state's own method and magnetic order, for a metal or an insulator. They leave out the longitudinal shift, anharmonicity and the rest of the zone, so they can't show that a crystal is stable. Against 15 or more crystals' measurements, r²SCAN's and HSE06's highest frequency was typically 2 or 3% off, more if soft. Our DFT code gives the force constants, or VASP the forces on displaced atoms, from which our own scripts take them. The scripts impose the crystal's symmetry and the acoustic sum rule, and find the modes."}, "notes": ["VASP calculated the vibrations at Γ from displacements in vdW-DF2, for the relaxed crystal, in its magnetic order."], "caution": "Some of these results are doubtful; see the notes after them.", "values": {"lowest_optical_vibration_at_Γ_in_cm⁻¹": 19, "highest_vibration_at_Γ_without_the_longitudinal_shift_in_cm⁻¹": 681}, "structure": {"cell": {"a": 9.015, "c": 5.812}, "sites": [["Cu", "4d", 0, 0.5, 0.25], ["As", "8h", 0.1578, 0.2057, 0], ["O", "8g", 0.2078, 0.7078, 0.25], ["O", "8h", 0.1164, 0.4043, 0]], "relaxed_in": "vdW-DF2", "starting_structure": "a measured one from the Crystallography Open Database"}, "notes_on_the_results": {"notes": ["Optical vibrations at Γ in cm⁻¹, each with the element that has the largest share of its kinetic energy: 19 (71% As), 27 (80% O), 33 (×2, 50% As), 46 (70% As), 51 (×2, 52% As), 57 (66% As), 59 (71% O), 69 (×2, 42% As), 93 (×2, 63% O), 98 (×2, 84% Cu), 103 (65% As), 123 (×2, 57% O), 123 (70% As), 123 (73% As), 123 (68% As), 142 (45% Cu), 149 (44% O), 161 (51% As), 163 (×2, 63% As), 167 (×2, 64% Cu), 176 (62% As), 181 (52% O), 195 (51% O), 215 (×2, 49% O), 223 (70% As), 234 (×2, 48% O), 235 (78% As), 246 (×2, 55% As), 250 (67% O), 269 (58% O), 320 (×2, 82% O), 322 (52% O), 342 (59% O), 354 (×2, 42% O), 365 (×2, 99% O), 367 (41% Cu), 372 (70% O), 373 (85% O), 374 (×2, 83% O), 376 (46% O), 376 (85% O), 387 (×2, 75% O), 394 (80% O), 430 (81% O), 437 (×2, 77% O), 460 (82% O), 474 (77% O), 475 (77% O), 492 (×2, 88% O), 494 (98% O), 503 (100% O), 507 (×2, 94% O), 530 (90% O), 545 (92% O), 607 (×2, 89% O), 652 (×2, 90% O), 658 (90% O), 662 (91% O), 679 (89% O), 681 (90% O). In a polar crystal these are the transverse frequencies.", "The lowest frequency is too near zero to tell whether the crystal would distort, since for such a vibration a real one under 20 cm⁻¹ can't be told from an imaginary one.", "Each element's frequency in cm⁻¹, if one of its atoms moved in every primitive cell, all in step, with the other atoms held, as a root mean square over sites and directions: Cu 223, As 246 and O 408. The root mean square of all the frequencies at Γ, with the three acoustic ones as zero, is 346 cm⁻¹."], "on_the_method": {"caveats": ["The lowest frequency is too near zero to tell whether the crystal would distort, since for such a vibration a real one under 20 cm⁻¹ can't be told from an imaginary one."]}}, "run_times": {"this_calculation": ["VASP, vdW-DF2 forces in one displaced cell for Γ phonons, 16 runs (28 atoms, 54 k-points, spin-polarised): 11 to 20 min each on 16 vCPUs, summing to 4.4 h."]}}